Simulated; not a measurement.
{"formula": "PtOF2", "space_group": "Pca2_1", "property": "point defect", "of": {"defect": "S on O's site"}, "method": {"name": "HSE06 supercell at one k-point, with the atoms held where r²SCAN+rVV10 left them after a search in PBEsol, and corrected for its size", "program": "VASP 6.6.1, with our DFT code for the band gap and the permittivities, and pydefect 0.10.1 for the correction", "known_error": "This sort of defect wasn't checked systematically, but donors' levels deeper than 0.1 eV were 0.3 eV from measured ones on average, and anion vacancies' 0.5 eV; it binds localised holes less deeply than our study in r²SCAN, by up to 2 eV in the widest gaps."}, "notes": ["Charges from +2 to −2 were calculated, in a supercell of 64 atoms whose images lie 9.8 Å apart. There, at one mean-value k-point, away from Γ, VASP relaxed 15 defect structures with PBEsol, and then, with r²SCAN+rVV10, the best at each charge that the defect held. A relaxation stops, often at its first step in the second functional, once it is predicted to gain under 4 meV more in the first or 8 meV in the second, and that gain is counted. One that runs out of steps may have up to 50 meV left. The size correction (after Kumagai and Oba) uses a static permittivity of 4.4 to 8.6 by axis.", "An electron that might trap itself beside it wasn't sought. Only the nearest neighbours are listed, so longer bonds may be left out.", "In such a compound of Pt, HSE06's gap may be too wide as well as too narrow, and the levels' depths err with it.", "The remaining notes are on the crystal's structure and ground state.", "With spin–orbit coupling a gap in r²SCAN+rVV10 is usually too narrow, so it needn't be nearer the real one than the gap without."], "caution": "The crystal's structure or ground state is in some doubt; see the notes after the results.", "structure": {"cell": {"a": 4.895, "b": 7.478, "c": 4.938}, "sites": [["Pt", "4a", 0.007, 0.1625, 0], ["O", "4a", 0.1461, 0.0721, 0.3508], ["F", "4a", 0.1541, 0.3816, 0.1218], ["F", "4a", 0.1644, 0.7339, 0.1675]], "relaxed_in": "r²SCAN+rVV10", "starting_structure": "a calculated one from the Open Quantum Materials Database"}, "values": {"host_band_gap_eV": 2.42, "stable_charges": [1, 0], "transition_levels": [{"charges": "+1/0", "above_valence_band_eV": 0.36, "below_conduction_band_eV": 2.05}]}, "ground_state": {"method": "r²SCAN+rVV10", "program": "our DFT code", "energy_above_hull_meV_per_atom": 40, "magnetic_order": "none"}, "notes_on_the_results": {"notes": ["VASP then ran HSE06 on two of the defect's structures and on the perfect cell, with the atoms held. Those are the states that were stable in r²SCAN or might become so, and the hybrid hasn't tested any other charge. The valence-band top is the perfect cell's highest level, moved by r²SCAN's step from its k-point to the true top, and the gap of 2.4 eV is HSE06's by our DFT code. These values leave out spin–orbit coupling, which narrows the ground state's gap by 0.18 eV.", "As the Fermi level rises through the gap, the defect's charge goes from +1 to 0. (+1/0) lies 0.36 eV above the valence-band top and 2.05 eV below the conduction-band bottom. No negative state was found to be stable in the gap.", "Counting from the valence-band top, the study from r²SCAN+rVV10's energies, in the same gap, has (+1/0) at 0.18 eV. That study's energy at a charge of +1 isn't plain r²SCAN's, whose self-interaction tends to spread a carrier. The trapped hole's energy is taken from its orbital, as calculated in the same structure without that carrier.", "At a charge of 0, it has 3 Pt at 2.17 to 2.22 Å and 2 F at 2.53 to 2.65 Å, where O had 3 Pt at 1.97 to 2.04 Å and 2 F at 2.58 to 2.62 Å, and lies 0.4 Å off the site. At a charge of +1, with one unpaired electron and 47% of the atoms' spin on one S, it has 3 Pt at 2.14 to 2.19 Å and 1 F at 2.50 Å, where O had 3 Pt at 1.97 to 2.04 Å and 1 F at 2.62 Å.", "The remaining notes are on the crystal's structure and ground state.", "In our tests on compounds of Rh, Ir, Pd, Pt or Au with oxygen or a halogen, so narrow a gap in r²SCAN+rVV10 was typically 45 to 65% narrower than HSE06's, which may itself be too wide."]}, "run_times": {"this_property": ["Our DFT code, r²SCAN single point, 2 runs (16 atoms): 10 s (75 k-points) and 19 s (216 k-points) on 4 vCPUs (AMD EPYC).", "Our DFT code, r²SCAN single point with band energies (16 atoms, 75 k-points, bands at 95 k-points): 14 s on 16 vCPUs (AMD EPYC).", "Our DFT code, r²SCAN single point with band energies (16 atoms, 75 k-points, bands at 28 k-points): 15 s on 4 vCPUs (AMD EPYC).", "Our DFT code, HSE06 single point with band energies (16 atoms, 96 k-points, bands at 1 k-point): 93 s on 16 vCPUs (AMD EPYC).", "Our DFT code, r²SCAN single point with band energies (16 atoms, 96 k-points, bands at 4 k-points): 16 s on 4 vCPUs (AMD EPYC).", "Our DFT code, r²SCAN DFPT Γ-point phonons, permittivity and Born charges with their ground state (16 atoms, 150 k-points, further k-points of its own for the field's response): 90 s on 16 vCPUs (AMD EPYC).", "pydefect, finite-size charge corrections, 17 runs: 2 to 3 s each on 4 vCPUs, summing to 40 s.", "Its runs, timed or not, include those on the perfect crystal, and the semilocal search for the defect's structures."]}}